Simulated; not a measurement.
{"formula": "Na2Co(SeO4)2", "space_group": "P-1", "property": "refractive index and optical absorption", "method": {"name": "r²SCAN+U by independent particles, moved to HSE06's gap, without excitons, local fields, phonons or spin–orbit coupling", "program": "dft", "known_error": "We have no test on magnets, and in our tests on 54 other crystals with direct gaps over 1.2 eV, it missed the refractive index measured below the gap by 3% on average."}, "notes": ["In a magnet one shift for all transitions is crude, and those within an ion's own shell, which colour many such crystals, are missing.", "The onsets share the error of HSE06's gap. In our tests on 44 magnetic insulators of 3d metals, HSE06 missed the measured gap, mostly an edge of absorption, by 0.7 eV on average, and was usually too wide.", "The remaining notes are on the crystal's structure and ground state.", "In our tests on oxides, the gap in r²SCAN with a U missed measured ones by 0.5 eV on average, and was about as often too wide as too narrow.", "r²SCAN+U can choose the wrong magnetic order, or give one to a crystal that really has none."], "values": {"refractive_index_at_long_wavelengths": 1.69, "electronic_permittivity": 2.85, "refractive_index_at_589_nm": 1.71, "refractive_index_at_589_nm_by_polarisation": {"at 32° from c": 1.65, "at 48° from a": 1.72, "at 36° from b": 1.76}, "birefringence_at_long_wavelengths": 0.104, "birefringence_at_589_nm": 0.11, "abbe_number": 44, "onset_of_direct_absorption_at_1_per_μm_eV": 5.53, "onset_above_band_gap_eV": 1.05, "onset_of_direct_absorption_at_10_per_μm_eV": 5.69, "direct_absorption_at_589_nm_per_μm": 0, "efficiency_of_an_ideal_solar_cell_0.5_μm_thick_by_direct_absorption_percent": 0.0}, "structure": {"cell": {"a": 4.841, "b": 5.897, "c": 6.972, "alpha": 70.5, "beta": 79.22, "gamma": 72.76}, "sites": [["Na", "2i", 0.275, 0.26, 0.342], ["Co", "1a", 0, 0, 0], ["Se", "2i", 0.3811, 0.3172, 0.7939], ["O", "2i", 0.2516, 0.6013, 0.6568], ["O", "2i", 0.2036, 0.243, 0.0256], ["O", "2i", 0.2779, 0.7046, 0.1786], ["O", "2i", 0.3416, 0.1074, 0.6984]], "relaxed_in": "r²SCAN+U (U = 2.3 eV on Co)", "starting_structure": "a calculated one from the Open Quantum Materials Database"}, "ground_state": {"method": "r²SCAN+U", "program": "dft", "energy_above_hull_meV_per_atom": 25, "magnetic_order": "antiferromagnetic"}, "notes_on_the_results": {"notes": ["Every transition is moved up by 1.06 eV, which makes the least direct gap 4.50 eV, as in HSE06. The band gap in HSE06 is 4.48 eV, and without phonons nothing is absorbed between the two.", "The transition across r²SCAN+U's least direct gap is forbidden or nearly so: its Kane energy 2|p|²/m is under 0.01 eV. The first transition at that point whose mean Kane energy is 1 eV or more lies 1.25 eV higher.", "Direct absorption that is under 1 per μm, but can still matter in a thick piece, begins at the least direct gap of 4.50 eV.", "Some polarisation reaches 1 per μm at 5.41 eV, and at 5.61 eV all of them do, a spread of 0.20 eV. The first polarisation lies at 17° from a and the last at 28° from b, 85° apart.", "Up to 12 eV, the mean ε₂, smoothed by 0.1 eV, has peaks of 2.0 at 7.0 eV, 2.2 at 8.9 eV and 3.3 at 11.7 eV."]}, "run_times": {"this_property": ["HSE06 single point with band energies (26 atoms, 18 k-points, bands at 7 k-points, spin-polarised): 50 s on 16 vCPUs (AMD EPYC).", "r²SCAN+U single point with independent-particle optics (26 atoms, 120 k-points, 60-point k-mesh for the optics, 202 bands, k·p interpolation between the k-points, spin-polarised): 3.2 min on 16 vCPUs (Intel Xeon).", "r²SCAN+U single point with independent-particle optics (26 atoms, 120 k-points, 1 k-point for the optics, 51 empty bands, spin-polarised): 42 s on 16 vCPUs (AMD EPYC).", "Together these used 76 vCPU-minutes."]}}